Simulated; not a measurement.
{"series": "on α-cristobalite SiO₂(101) with 4.9 single silanols per nm²: H₂O replaces one NMe₂ of grafted Ta(NMe₂)₅ after another", "what_changes": "the number of ligands already replaced", "about": "These values are gathered from the members' own records, and the series may have further members that aren't given here. A pair of members is compared in the methods that have both. The methods disagree on it if two put it in opposite orders, each by more than any stated margin, and it's otherwise too close to tell if one is within that margin. Signs are counted likewise. A percentage is null where the mean size is within the margin. Agreement between methods doesn't show that they're right.", "quantities": [{"quantity": "the barrier from the lowest earlier minimum on the surface to the saddle, in eV", "methods_and_checks": ["Plane-wave PAW DFT on slabs in VASP 6.6.1, with no zero-point terms. A learned potential proposed the structures, r²SCAN+rVV10 converged them, and any other method is a single point on those. This sort of step missed our check against measurements. Against 4 measured apparent activation energies, of silanes with silica's OH and of water with Al–CH₃, with zero-point terms added, r²SCAN+rVV10 was off by 0.27 eV on average (31% of their mean size), and too low in 2. On the same structures the error was 0.26 eV (30%) in HSE06-D3(BJ), 0.28 eV (33%) in rev-vdW-DF2, 0.48 eV (56%) in RPBE. Of 5 differences over 0.3 eV between those cases, r²SCAN+rVV10 had the right sign in 3, and was off by 0.45 eV (55%) on average. One reference was measured in supercritical CO₂, and one is our slope through two measured rates. No barrier of a metal precursor, or on a nitride, was checked. As a rough test of energies, one molecule's ligand exchanges in r²SCAN+rVV10 released this share of a whole cycle's measured heat, which includes the film's condensation: 72% for Al₂O₃. These checks, and any counts of repeated searches, are from calculations in our DFT code, another code. On our DFT code's structures for 81 cases, VASP's barriers and energies differed from that code's by a mean 0.016 eV in r²SCAN+rVV10 (1.4% of their mean size), by 0.009 eV or less in HSE06-D3(BJ) and RPBE (under 1%), and by 0.031 eV in rev-vdW-DF2 (3%). In the 38 quickest of 64 cases that were repeated whole, r²SCAN+rVV10's values differed by a median 0.013 eV (1%). But three of those searches ended with another path or site, and had values up to fourfold, or 1.5 eV, apart. RPBE has no dispersion term, so can put a state that dispersion binds, as it does a large adsorbed molecule, far too high. The methods' agreement is therefore also counted without it. A value “on a cluster” is a hybrid's on the slab, corrected to the named method on a cluster that is cut from it, and so isn't independent of that hybrid's."], "members": [{"member": "1", "r²SCAN+rVV10": 0.5, "HSE06-D3(BJ)": 0.56, "rev-vdW-DF2": 0.54, "RPBE": 0.78, "ωB97M-V on a cluster": 0.57}, {"member": "2", "r²SCAN+rVV10": 0.35, "HSE06-D3(BJ)": 0.44, "rev-vdW-DF2": 0.38, "RPBE": 0.46, "ωB97M-V on a cluster": 0.44}], "agreement": {"margin": 0.03, "all methods but RPBE and ωB97M-V on a cluster": {"on_each_member's_sign": {"agree": 2, "disagree": 0}, "on_each_pair's_order": {"agree": 1, "disagree": 0}}, "all methods": {"on_each_member's_sign": {"agree": 2, "disagree": 0}, "on_each_pair's_order": {"agree": 1, "disagree": 0}}, "HSE06-D3(BJ) against r²SCAN+rVV10": {"on_each_member's_sign": {"agree": 2, "disagree": 0}, "on_each_pair's_order": {"agree": 1, "disagree": 0}, "mean_difference": 0.075, "mean_absolute_difference_as_percent_of_the_mean_size": 17.6, "mean_absolute_difference_in_changes_between_members_as_percent_of_their_mean_size": 20.0}, "rev-vdW-DF2 against r²SCAN+rVV10": {"on_each_member's_sign": {"agree": 2, "disagree": 0}, "on_each_pair's_order": {"agree": 1, "disagree": 0}, "mean_difference": 0.035, "mean_absolute_difference_as_percent_of_the_mean_size": 8.2, "mean_absolute_difference_in_changes_between_members_as_percent_of_their_mean_size": 6.7}, "RPBE against r²SCAN+rVV10": {"on_each_member's_sign": {"agree": 2, "disagree": 0}, "on_each_pair's_order": {"agree": 1, "disagree": 0}, "mean_difference": 0.195, "mean_absolute_difference_as_percent_of_the_mean_size": 45.9, "mean_absolute_difference_in_changes_between_members_as_percent_of_their_mean_size": 113.3}, "ωB97M-V on a cluster against r²SCAN+rVV10": {"on_each_member's_sign": {"agree": 2, "disagree": 0}, "on_each_pair's_order": {"agree": 1, "disagree": 0}, "mean_difference": 0.08, "mean_absolute_difference_as_percent_of_the_mean_size": 18.8, "mean_absolute_difference_in_changes_between_members_as_percent_of_their_mean_size": 13.3}}}, {"quantity": "the largest rise on the whole way from the reactants to the products, any desorption included, in eV", "methods_and_checks": ["Plane-wave PAW DFT on slabs in VASP 6.6.1, with no zero-point terms. A learned potential proposed the structures, r²SCAN+rVV10 converged them, and any other method is a single point on those. This sort of step missed our check against measurements. Against 4 measured apparent activation energies, of silanes with silica's OH and of water with Al–CH₃, with zero-point terms added, r²SCAN+rVV10 was off by 0.27 eV on average (31% of their mean size), and too low in 2. On the same structures the error was 0.26 eV (30%) in HSE06-D3(BJ), 0.28 eV (33%) in rev-vdW-DF2, 0.48 eV (56%) in RPBE. Of 5 differences over 0.3 eV between those cases, r²SCAN+rVV10 had the right sign in 3, and was off by 0.45 eV (55%) on average. One reference was measured in supercritical CO₂, and one is our slope through two measured rates. No barrier of a metal precursor, or on a nitride, was checked. As a rough test of energies, one molecule's ligand exchanges in r²SCAN+rVV10 released this share of a whole cycle's measured heat, which includes the film's condensation: 72% for Al₂O₃. These checks, and any counts of repeated searches, are from calculations in our DFT code, another code. On our DFT code's structures for 81 cases, VASP's barriers and energies differed from that code's by a mean 0.016 eV in r²SCAN+rVV10 (1.4% of their mean size), by 0.009 eV or less in HSE06-D3(BJ) and RPBE (under 1%), and by 0.031 eV in rev-vdW-DF2 (3%). In the 38 quickest of 64 cases that were repeated whole, r²SCAN+rVV10's values differed by a median 0.013 eV (1%). But three of those searches ended with another path or site, and had values up to fourfold, or 1.5 eV, apart. RPBE has no dispersion term, so can put a state that dispersion binds, as it does a large adsorbed molecule, far too high. The methods' agreement is therefore also counted without it. A value “on a cluster” is a hybrid's on the slab, corrected to the named method on a cluster that is cut from it, and so isn't independent of that hybrid's."], "members": [{"member": "1", "r²SCAN+rVV10": 1.08, "HSE06-D3(BJ)": 0.98, "rev-vdW-DF2": 0.99, "RPBE": 0.78, "ωB97M-V on a cluster": 1.0}, {"member": "2", "r²SCAN+rVV10": 1.36, "HSE06-D3(BJ)": 1.31, "rev-vdW-DF2": 1.28, "RPBE": 0.6, "ωB97M-V on a cluster": 1.38}], "agreement": {"margin": 0.03, "all methods but RPBE and ωB97M-V on a cluster": {"on_each_member's_sign": {"agree": 2, "disagree": 0}, "on_each_pair's_order": {"agree": 1, "disagree": 0}}, "all methods": {"on_each_member's_sign": {"agree": 2, "disagree": 0}, "on_each_pair's_order": {"agree": 0, "disagree": 1}}, "HSE06-D3(BJ) against r²SCAN+rVV10": {"on_each_member's_sign": {"agree": 2, "disagree": 0}, "on_each_pair's_order": {"agree": 1, "disagree": 0}, "mean_difference": -0.075, "mean_absolute_difference_as_percent_of_the_mean_size": 6.1, "mean_absolute_difference_in_changes_between_members_as_percent_of_their_mean_size": 17.9}, "rev-vdW-DF2 against r²SCAN+rVV10": {"on_each_member's_sign": {"agree": 2, "disagree": 0}, "on_each_pair's_order": {"agree": 1, "disagree": 0}, "mean_difference": -0.085, "mean_absolute_difference_as_percent_of_the_mean_size": 7.0, "mean_absolute_difference_in_changes_between_members_as_percent_of_their_mean_size": 3.6}, "RPBE against r²SCAN+rVV10": {"on_each_member's_sign": {"agree": 2, "disagree": 0}, "on_each_pair's_order": {"agree": 0, "disagree": 1}, "mean_difference": -0.53, "mean_absolute_difference_as_percent_of_the_mean_size": 43.4, "mean_absolute_difference_in_changes_between_members_as_percent_of_their_mean_size": 164.3}, "ωB97M-V on a cluster against r²SCAN+rVV10": {"on_each_member's_sign": {"agree": 2, "disagree": 0}, "on_each_pair's_order": {"agree": 1, "disagree": 0}, "mean_difference": -0.03, "mean_absolute_difference_as_percent_of_the_mean_size": 4.1, "mean_absolute_difference_in_changes_between_members_as_percent_of_their_mean_size": 35.7}}}, {"quantity": "the saddle's energy from the gas, in eV", "methods_and_checks": ["Plane-wave PAW DFT on slabs in VASP 6.6.1, with no zero-point terms. A learned potential proposed the structures, r²SCAN+rVV10 converged them, and any other method is a single point on those. This sort of step missed our check against measurements. Against 4 measured apparent activation energies, of silanes with silica's OH and of water with Al–CH₃, with zero-point terms added, r²SCAN+rVV10 was off by 0.27 eV on average (31% of their mean size), and too low in 2. On the same structures the error was 0.26 eV (30%) in HSE06-D3(BJ), 0.28 eV (33%) in rev-vdW-DF2, 0.48 eV (56%) in RPBE. Of 5 differences over 0.3 eV between those cases, r²SCAN+rVV10 had the right sign in 3, and was off by 0.45 eV (55%) on average. One reference was measured in supercritical CO₂, and one is our slope through two measured rates. No barrier of a metal precursor, or on a nitride, was checked. As a rough test of energies, one molecule's ligand exchanges in r²SCAN+rVV10 released this share of a whole cycle's measured heat, which includes the film's condensation: 72% for Al₂O₃. These checks, and any counts of repeated searches, are from calculations in our DFT code, another code. On our DFT code's structures for 81 cases, VASP's barriers and energies differed from that code's by a mean 0.016 eV in r²SCAN+rVV10 (1.4% of their mean size), by 0.009 eV or less in HSE06-D3(BJ) and RPBE (under 1%), and by 0.031 eV in rev-vdW-DF2 (3%). In the 38 quickest of 64 cases that were repeated whole, r²SCAN+rVV10's values differed by a median 0.013 eV (1%). But three of those searches ended with another path or site, and had values up to fourfold, or 1.5 eV, apart. RPBE has no dispersion term, so can put a state that dispersion binds, as it does a large adsorbed molecule, far too high. The methods' agreement is therefore also counted without it. A value “on a cluster” is a hybrid's on the slab, corrected to the named method on a cluster that is cut from it, and so isn't independent of that hybrid's."], "members": [{"member": "1", "r²SCAN+rVV10": -0.6, "HSE06-D3(BJ)": -0.37, "rev-vdW-DF2": -0.43, "RPBE": 0.38, "ωB97M-V on a cluster": -0.43}, {"member": "2", "r²SCAN+rVV10": -0.46, "HSE06-D3(BJ)": -0.31, "rev-vdW-DF2": -0.36, "RPBE": 0.21, "ωB97M-V on a cluster": -0.29}], "agreement": {"margin": 0.03, "all methods but RPBE and ωB97M-V on a cluster": {"on_each_member's_sign": {"agree": 2, "disagree": 0}, "on_each_pair's_order": {"agree": 1, "disagree": 0}}, "all methods": {"on_each_member's_sign": {"agree": 0, "disagree": 2}, "on_each_pair's_order": {"agree": 0, "disagree": 1}}, "HSE06-D3(BJ) against r²SCAN+rVV10": {"on_each_member's_sign": {"agree": 2, "disagree": 0}, "on_each_pair's_order": {"agree": 1, "disagree": 0}, "mean_difference": 0.19, "mean_absolute_difference_as_percent_of_the_mean_size": 35.8, "mean_absolute_difference_in_changes_between_members_as_percent_of_their_mean_size": 57.1}, "rev-vdW-DF2 against r²SCAN+rVV10": {"on_each_member's_sign": {"agree": 2, "disagree": 0}, "on_each_pair's_order": {"agree": 1, "disagree": 0}, "mean_difference": 0.135, "mean_absolute_difference_as_percent_of_the_mean_size": 25.5, "mean_absolute_difference_in_changes_between_members_as_percent_of_their_mean_size": 50.0}, "RPBE against r²SCAN+rVV10": {"on_each_member's_sign": {"agree": 0, "disagree": 2}, "on_each_pair's_order": {"agree": 0, "disagree": 1}, "mean_difference": 0.825, "mean_absolute_difference_as_percent_of_the_mean_size": 155.7, "mean_absolute_difference_in_changes_between_members_as_percent_of_their_mean_size": 221.4}, "ωB97M-V on a cluster against r²SCAN+rVV10": {"on_each_member's_sign": {"agree": 2, "disagree": 0}, "on_each_pair's_order": {"agree": 1, "disagree": 0}, "mean_difference": 0.17, "mean_absolute_difference_as_percent_of_the_mean_size": 32.1, "mean_absolute_difference_in_changes_between_members_as_percent_of_their_mean_size": 0.0}}}, {"quantity": "the adsorption energy, in eV", "methods_and_checks": ["Plane-wave PAW DFT on slabs in VASP 6.6.1, with no zero-point terms. A learned potential proposed the structures, r²SCAN+rVV10 converged them, and any other method is a single point on those. This sort of step missed our check against measurements. Against 4 measured apparent activation energies, of silanes with silica's OH and of water with Al–CH₃, with zero-point terms added, r²SCAN+rVV10 was off by 0.27 eV on average (31% of their mean size), and too low in 2. On the same structures the error was 0.26 eV (30%) in HSE06-D3(BJ), 0.28 eV (33%) in rev-vdW-DF2, 0.48 eV (56%) in RPBE. Of 5 differences over 0.3 eV between those cases, r²SCAN+rVV10 had the right sign in 3, and was off by 0.45 eV (55%) on average. One reference was measured in supercritical CO₂, and one is our slope through two measured rates. No barrier of a metal precursor, or on a nitride, was checked. As a rough test of energies, one molecule's ligand exchanges in r²SCAN+rVV10 released this share of a whole cycle's measured heat, which includes the film's condensation: 72% for Al₂O₃. These checks, and any counts of repeated searches, are from calculations in our DFT code, another code. On our DFT code's structures for 81 cases, VASP's barriers and energies differed from that code's by a mean 0.016 eV in r²SCAN+rVV10 (1.4% of their mean size), by 0.009 eV or less in HSE06-D3(BJ) and RPBE (under 1%), and by 0.031 eV in rev-vdW-DF2 (3%). In the 38 quickest of 64 cases that were repeated whole, r²SCAN+rVV10's values differed by a median 0.013 eV (1%). But three of those searches ended with another path or site, and had values up to fourfold, or 1.5 eV, apart. RPBE has no dispersion term, so can put a state that dispersion binds, as it does a large adsorbed molecule, far too high. The methods' agreement is therefore also counted without it. A value “on a cluster” is a hybrid's on the slab, corrected to the named method on a cluster that is cut from it, and so isn't independent of that hybrid's."], "members": [{"member": "1", "r²SCAN+rVV10": -1.1, "HSE06-D3(BJ)": -0.92, "rev-vdW-DF2": -0.97, "RPBE": -0.4, "ωB97M-V on a cluster": -1.0}, {"member": "2", "r²SCAN+rVV10": -0.81, "HSE06-D3(BJ)": -0.74, "rev-vdW-DF2": -0.74, "RPBE": -0.25, "ωB97M-V on a cluster": -0.72}], "agreement": {"margin": 0.03, "all methods but RPBE and ωB97M-V on a cluster": {"on_each_member's_sign": {"agree": 2, "disagree": 0}, "on_each_pair's_order": {"agree": 1, "disagree": 0}}, "all methods": {"on_each_member's_sign": {"agree": 2, "disagree": 0}, "on_each_pair's_order": {"agree": 1, "disagree": 0}}, "HSE06-D3(BJ) against r²SCAN+rVV10": {"on_each_member's_sign": {"agree": 2, "disagree": 0}, "on_each_pair's_order": {"agree": 1, "disagree": 0}, "mean_difference": 0.125, "mean_absolute_difference_as_percent_of_the_mean_size": 13.1, "mean_absolute_difference_in_changes_between_members_as_percent_of_their_mean_size": 37.9}, "rev-vdW-DF2 against r²SCAN+rVV10": {"on_each_member's_sign": {"agree": 2, "disagree": 0}, "on_each_pair's_order": {"agree": 1, "disagree": 0}, "mean_difference": 0.1, "mean_absolute_difference_as_percent_of_the_mean_size": 10.5, "mean_absolute_difference_in_changes_between_members_as_percent_of_their_mean_size": 20.7}, "RPBE against r²SCAN+rVV10": {"on_each_member's_sign": {"agree": 2, "disagree": 0}, "on_each_pair's_order": {"agree": 1, "disagree": 0}, "mean_difference": 0.63, "mean_absolute_difference_as_percent_of_the_mean_size": 66.0, "mean_absolute_difference_in_changes_between_members_as_percent_of_their_mean_size": 48.3}, "ωB97M-V on a cluster against r²SCAN+rVV10": {"on_each_member's_sign": {"agree": 2, "disagree": 0}, "on_each_pair's_order": {"agree": 1, "disagree": 0}, "mean_difference": 0.095, "mean_absolute_difference_as_percent_of_the_mean_size": 9.9, "mean_absolute_difference_in_changes_between_members_as_percent_of_their_mean_size": 3.4}}}, {"quantity": "the reaction energy, in eV", "methods_and_checks": ["Plane-wave PAW DFT on slabs in VASP 6.6.1, with no zero-point terms. A learned potential proposed the structures, r²SCAN+rVV10 converged them, and any other method is a single point on those. This sort of step missed our check against measurements. Against 4 measured apparent activation energies, of silanes with silica's OH and of water with Al–CH₃, with zero-point terms added, r²SCAN+rVV10 was off by 0.27 eV on average (31% of their mean size), and too low in 2. On the same structures the error was 0.26 eV (30%) in HSE06-D3(BJ), 0.28 eV (33%) in rev-vdW-DF2, 0.48 eV (56%) in RPBE. Of 5 differences over 0.3 eV between those cases, r²SCAN+rVV10 had the right sign in 3, and was off by 0.45 eV (55%) on average. One reference was measured in supercritical CO₂, and one is our slope through two measured rates. No barrier of a metal precursor, or on a nitride, was checked. As a rough test of energies, one molecule's ligand exchanges in r²SCAN+rVV10 released this share of a whole cycle's measured heat, which includes the film's condensation: 72% for Al₂O₃. These checks, and any counts of repeated searches, are from calculations in our DFT code, another code. On our DFT code's structures for 81 cases, VASP's barriers and energies differed from that code's by a mean 0.016 eV in r²SCAN+rVV10 (1.4% of their mean size), by 0.009 eV or less in HSE06-D3(BJ) and RPBE (under 1%), and by 0.031 eV in rev-vdW-DF2 (3%). In the 38 quickest of 64 cases that were repeated whole, r²SCAN+rVV10's values differed by a median 0.013 eV (1%). But three of those searches ended with another path or site, and had values up to fourfold, or 1.5 eV, apart. RPBE has no dispersion term, so can put a state that dispersion binds, as it does a large adsorbed molecule, far too high. The methods' agreement is therefore also counted without it. A value “on a cluster” is a hybrid's on the slab, corrected to the named method on a cluster that is cut from it, and so isn't independent of that hybrid's."], "members": [{"member": "1", "r²SCAN+rVV10": -0.59, "HSE06-D3(BJ)": -0.47, "rev-vdW-DF2": -0.48, "RPBE": -0.7, "ωB97M-V on a cluster": -0.6}, {"member": "2", "r²SCAN+rVV10": -0.41, "HSE06-D3(BJ)": -0.38, "rev-vdW-DF2": -0.38, "RPBE": -0.74}], "agreement": {"margin": 0.03, "all methods but RPBE and ωB97M-V on a cluster": {"on_each_member's_sign": {"agree": 2, "disagree": 0}, "on_each_pair's_order": {"agree": 1, "disagree": 0}}, "all methods": {"on_each_member's_sign": {"agree": 2, "disagree": 0}, "on_each_pair's_order": {"agree": 0, "disagree": 1}}, "HSE06-D3(BJ) against r²SCAN+rVV10": {"on_each_member's_sign": {"agree": 2, "disagree": 0}, "on_each_pair's_order": {"agree": 1, "disagree": 0}, "mean_difference": 0.075, "mean_absolute_difference_as_percent_of_the_mean_size": 15.0, "mean_absolute_difference_in_changes_between_members_as_percent_of_their_mean_size": 50.0}, "rev-vdW-DF2 against r²SCAN+rVV10": {"on_each_member's_sign": {"agree": 2, "disagree": 0}, "on_each_pair's_order": {"agree": 1, "disagree": 0}, "mean_difference": 0.07, "mean_absolute_difference_as_percent_of_the_mean_size": 14.0, "mean_absolute_difference_in_changes_between_members_as_percent_of_their_mean_size": 44.4}, "RPBE against r²SCAN+rVV10": {"on_each_member's_sign": {"agree": 2, "disagree": 0}, "on_each_pair's_order": {"agree": 0, "disagree": 1}, "mean_difference": -0.22, "mean_absolute_difference_as_percent_of_the_mean_size": 44.0, "mean_absolute_difference_in_changes_between_members_as_percent_of_their_mean_size": 122.2}}}]}